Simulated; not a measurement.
{"formula": "LaAu3In", "space_group": "Cmcm", "property": "relaxed structure and formation energy", "method": {"name": "r²SCAN", "program": "our DFT code", "known_error": "On alloys and other crystals with few anions or none in our tests, it missed measured formation enthalpies by 0.05 eV per atom and volumes by 1.5% on average. Its competing phases and elements may have used any of our builds. Put on one zero, their energies agreed within 0.13 meV per atom in nine of ten, but about one magnetic run in fifty ended in another state."}, "notes": ["A learned potential took the relaxation's first steps, and DFT finished it. No distortion of lower symmetry was looked for, except any that an order of spins or orbitals brings, so the crystal may be unstable against one.", "The values with spin–orbit coupling rest on a further run, with no atom moved. All the others leave it out. In our tests on six compounds, our DFT code and VASP differed by 0.01 eV per atom on average in the coupling's effect on the formation energy.", "The hull is built from a list of measured and predicted phases of these elements, in the same method. Most of those were relaxed by a learned potential and then loosely by DFT, which in a few left the potential's cell as it was.", "In our tests the cohesive energies of 22 transition metals missed by 0.4 eV per atom on average, and a compound carries its elements' errors in proportion.", "The states at the Fermi level are averaged over about 0.1 eV.", "A label such as Au1 counts that element's sites, in the structure's order.", "The formation energy is relative to double hcp La, fcc Au and tetragonal In.", "Our list of phases has no other structure of this formula, so none was compared."], "values": {"formation_energy_eV_per_atom": -0.648, "energy_above_hull_meV_per_atom": 57, "cohesive_energy_eV_per_atom": 3.97, "band_gap_eV": 0.0, "states_at_fermi_level_per_eV_per_atom": 0.49, "unenhanced_sommerfeld_coefficient_mJ_per_K2_per_mol_of_atoms": 1.16, "density_g_per_cm3": 12.07, "volume_Å3_per_atom": 23.23, "magnetic_order": "none", "formation_energy_with_spin_orbit_eV_per_atom": -0.661, "band_gap_with_spin_orbit_eV": 0.0, "states_at_fermi_level_with_spin_orbit_per_eV_per_atom": 0.49, "dimensions_of_bonding": 3, "is_polar": false, "nearest_neighbours_Å": {"Au–Au": 2.73, "Au–In": 2.75, "La–Au": 3.22}, "neighbours": {"La": "12 Au (8 at 3.22, 2 at 3.53 and 2 at 3.66 Å) and 2 La at 3.81 Å", "Au1": "3 Au (1 at 2.74 and 2 at 2.82 Å), 2 In at 2.91 Å and 4 La at 3.22 Å", "Au2": "3 Au (2 at 2.73 and 1 at 2.74 Å) and 6 La (4 at 3.22 and 2 at 3.53 Å)", "Au3": "5 In (1 at 2.75 and 4 at 2.95 Å), 2 Au at 2.82 Å and 2 La at 3.66 Å", "In": "7 Au (1 at 2.75, 2 at 2.91 and 4 at 2.95 Å)"}, "shortest_distances_of_other_pairs_Å": {"In–In": 3.72}, "lowest_mixture_of_other_formulas": [{"formula": "La4Au10In3", "space_group": "Cmce", "share_of_atoms": 0.716, "formation_energy_eV_per_atom": -0.781, "structure_is_by_analogy": true}, {"formula": "LaAu5In", "space_group": "P4/nmm", "share_of_atoms": 0.221, "formation_energy_eV_per_atom": -0.573, "structure_is_by_analogy": true}, {"formula": "AuIn2", "space_group": "Fm-3m", "share_of_atoms": 0.063, "formation_energy_eV_per_atom": -0.312, "structure_is_from": "the Materials Project"}], "energy_above_that_mixture_meV_per_atom": 57}, "structure": {"cell": {"a": 3.811, "b": 27.567, "c": 4.422}, "sites": [["La", "4c", 0, 0.0788, 0.25], ["Au", "4c", 0, 0.3715, 0.25], ["Au", "4c", 0, 0.4709, 0.25], ["Au", "4c", 0, 0.6921, 0.25], ["In", "4c", 0, 0.7918, 0.25]], "relaxed_in": "r²SCAN", "before_relaxation": {"source": "a calculated one from the Alexandria database", "space_group": "Cmcm", "cell": {"a": 3.72, "b": 27.64, "c": 4.581}, "sites": [["La", "4c", 0, 0.0778, 0.25], ["Au", "4c", 0, 0.3724, 0.25], ["Au", "4c", 0, 0.4722, 0.25], ["Au", "4c", 0, 0.6894, 0.25], ["In", "4c", 0, 0.791, 0.25]]}}, "notes_on_the_results": {"notes": ["No lower state came from starting with parallel or opposed spins."]}, "run_times": {"relaxation_and_ground_state": ["The learned potential PET-MAD, first guess at the structure, which DFT may not use (10 atoms): 11 s on 4 vCPUs (Intel Xeon).", "Our DFT code, r²SCAN single point, 7 runs (10 atoms): from 17 s (200 k-points, light settings) to 35 s (160 k-points, spin-polarised, light settings) on 4 vCPUs (Intel Xeon), summing to 3.1 min.", "Our DFT code, r²SCAN single point, 5 runs: from 11 s (10 atoms, 495 k-points) to 31 s (20 atoms, 100 k-points, spin-polarised, light settings) on 16 vCPUs, summing to 1.7 min.", "Our DFT code, r²SCAN relaxation (10 atoms, 160 k-points, 6 steps): 10 s on 16 vCPUs (AMD EPYC).", "Our DFT code, r²SCAN single point with band energies (10 atoms, 200 k-points, bands at 179 k-points): 10 s on 16 vCPUs (AMD EPYC).", "Our DFT code, r²SCAN single point with density of states (10 atoms, 100 k-points, 800-point k-mesh for the density of states): 17 s on 16 vCPUs (AMD EPYC).", "Our DFT code, r²SCAN+SOC single point with density of states (10 atoms, 100 k-points, 800-point k-mesh for the density of states): 35 s on 16 vCPUs (AMD EPYC).", "Together these used 59 vCPU-minutes."]}}